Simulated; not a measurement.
{"formula": "TiMoN", "space_group": "P4/nmm", "property": "Bader charges", "method": {"name": "r²SCAN, with Bader's analysis of the density", "program": "our DFT code", "known_error": "In our tests on over 100 crystals, our DFT code's and VASP's mean charges of an element differed by 0.01 e in the median, and by about 0.3 e at most, in perchlorates, where our DFT code's match a calculation with all the electrons."}, "notes": ["A Bader charge is not an oxidation state: in a salt it's usually smaller, and in an alloy it also counts how the atoms share the space.", "Our own script averages the atoms' charges, and gives any maximum of the density on a bond between two like atoms of a non-metal or metalloid to those atoms.", "Electrons between the atoms, as in an electride, count as an atom's unless the density has a maximum there."], "structure": {"origin_choice": 2, "cell": {"a": 3.053, "c": 7.589}, "sites": [["Ti", "2c", 0.25, 0.25, 0.1416], ["Mo", "2c", 0.25, 0.25, 0.5929], ["N", "2c", 0.25, 0.25, 0.8705]], "relaxed_in": "r²SCAN", "starting_structure": "a calculated one from the Alexandria database"}, "values": {"mean_charges_e": {"Ti": 1.74, "Mo": 0.02, "N": -1.77}, "mean_basin_volumes_Å3": {"Ti": 8.4, "Mo": 15.9, "N": 11.0}}, "ground_state": {"method": "r²SCAN", "program": "our DFT code", "energy_above_hull_meV_per_atom": 116, "magnetic_order": "none"}, "run_times": {"this_property": ["Our DFT code, r²SCAN single point with Bader charges (6 atoms, 1,280 k-points): 19 s on 4 vCPUs (AMD EPYC)."]}}